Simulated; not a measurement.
{"formula": "SrZrRh", "space_group": "P4/nmm", "property": "orbital make-up of the electronic states", "method": {"name": "r²SCAN, with Löwdin's projections of the states", "program": "our DFT code", "known_error": "In our tests on 61 crystals, our DFT code and VASP agreed within 0.05 eV on a centre and 1 point on a share nine times in ten, but another choice of orbitals often changes a share by 10 to 60% of itself, and typically moves a centre by 0.1 eV, or by 0.3 for an early metal's d and 0.7 for a metal's p."}, "notes": ["Our DFT code projects the states on free atoms' orbitals, made orthogonal by Löwdin's method, and our own script averages over energy, so counts and shares are approximate.", "A shell's centre is the mean energy of the middle 80% of its filled states, over all its element's atoms, and its marks are the means around their 10% and 90% points. Its count includes its share of the bonds, so a formally empty shell has one too.", "Energies are from the Fermi level, and states are counted down to −12 eV, or −17 for Zr 4d. A shell may have gaps between its marks, so its centre is a mean and needn't be a level. Weight in a distant band can pull a mark far out, and the centre too.", "Densities of states are of both spins, and are converged to about 5%, except beside narrow peaks and in dips. Those at the Fermi level are averaged over about 0.1 eV, so beside a steep edge they take in its tail.", "The rest of the states lies in shells that aren't named, such as most elements' outer s, or in no orbital, as between the atoms. Most metals' empty p shells aren't projected on, so their neighbours' counts and shares take in part of that weight.", "The empty d shell of Sr is projected on for the shares, and not for the counts.", "The d shell of Sr is wide enough to take in part of the neighbours' states, so its weight at the Fermi level can be too high."], "structure": {"origin_choice": 2, "cell": {"a": 4.64, "c": 7.528}, "sites": [["Sr", "2c", 0.25, 0.25, 0.36], ["Zr", "2a", 0.75, 0.25, 0], ["Rh", "2c", 0.25, 0.25, 0.8254]], "relaxed_in": "r²SCAN", "starting_structure": "a calculated one from the Alexandria database"}, "values": {"filled_shells": {"Zr 4d": {"electrons_per_atom": 3.1, "centre_eV": -2.19, "lower_mark_eV": -3.6, "upper_mark_eV": -0.3}, "Rh 4d": {"electrons_per_atom": 8.5, "centre_eV": -2.78, "lower_mark_eV": -3.5, "upper_mark_eV": -2.0}}, "states_at_the_fermi_level_per_eV_per_atom": 1.07, "mean_states_per_eV_per_atom_in_ranges_from_the_fermi_level": {"−1.5 to 0 eV": 0.65, "−0.3 to 0 eV": 0.79, "0 to 0.3 eV": 1.04, "0 to 1.5 eV": 0.76}, "shares_at_the_fermi_level_percent": {"Zr 4d": 46, "Sr 4d": 23, "Rh 4d": 11, "the rest": 20}, "states_at_the_fermi_level_per_eV_per_atom_of_its_element": {"Sr 4d": 0.72, "Zr 4d": 1.49, "Rh 4d": 0.37}}, "ground_state": {"method": "r²SCAN", "program": "our DFT code", "energy_above_hull_meV_per_atom": 103, "magnetic_order": "none"}, "notes_on_the_results": {"notes": ["Within 1.5 eV of the Fermi level the density of states, per eV and atom and averaged over about 0.1 eV, is highest (1.71) at the upper end of that range. Within 1.5 eV of the Fermi level it is lowest (0.26) at +1.15 eV."]}, "run_times": {"this_property": ["Our DFT code, r²SCAN single point with density of states, 2 runs (6 atoms, 320 k-points, 1,764-point k-mesh for the density of states): 34 to 37 s each on 4 vCPUs (AMD EPYC).", "Of these, the runs added for the analysis of the shells (methods run: r²SCAN) used 2.5 vCPU-minutes.", "Of these, the runs added for the analysis of the Fermi level (methods run: r²SCAN) used 2.3 vCPU-minutes.", "A calculation may also rest on runs that weren't added for it."]}}